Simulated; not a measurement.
{"formula": "Hf3Fe2Ga6", "space_group": "Pmmn", "property": "relaxed structure and formation energy", "method": {"name": "r²SCAN", "program": "dft", "known_error": "On magnetic metals in our tests, it missed measured formation enthalpies by 0.08 eV per atom and volumes by 2% on average. Its competing phases and elements may have used any of our builds. Put on one zero, their energies agreed within 0.13 meV per atom in nine of ten, but about one magnetic run in fifty ended in another state."}, "notes": ["A learned potential took the relaxation's first steps, and DFT finished it. No distortion of lower symmetry was looked for, except any that an order of spins or orbitals brings, so the crystal may be unstable against one.", "The values with spin–orbit coupling rest on a further run, with no atom moved and the spins started along c. All the others leave it out.", "The hull is built from a list of measured and predicted phases of these elements, in the same method. Most of those were relaxed by a learned potential and then loosely by DFT, which in a few left the potential's cell as it was.", "In our tests the cohesive energies of 22 transition metals missed by 0.4 eV per atom on average, and a compound carries its elements' errors in proportion.", "The states at the Fermi level are averaged over about 0.1 eV.", "A label such as Hf1 counts that element's sites, in the structure's order.", "The formation energy is relative to hcp Hf, ferromagnetic bcc Fe and α-Ga.", "Our list of phases has no other structure of this formula, so none was compared.", "r²SCAN puts the magnetic metals Cr, Fe and Co too low in energy beside many of their compounds, so one that has been made can seem unstable, most of all where that element is among its competing phases. In our tests, the formation energies of CoSb, Co₂P, Zr₂Co, HfCo₂, FeGe, FeSi and Cr₃Si lay about 0.1 to 0.2 eV per atom above measured ones, but those of Pt's alloys with Cr or Fe (CrPt₃, FePt, FePt₃ and Fe₃Pt) lay about as far below.", "r²SCAN can give a metal moments that are too large, or that the real one lacks, and can choose the wrong order."], "caution": "Some of these results are doubtful; see the notes after them.", "values": {"formation_energy_eV_per_atom": -0.436, "energy_above_hull_meV_per_atom": 1, "cohesive_energy_eV_per_atom": 4.57, "band_gap_eV": 0.0, "states_at_fermi_level_per_eV_per_atom": 0.35, "unenhanced_sommerfeld_coefficient_mJ_per_K2_per_mol_of_atoms": 0.84, "density_g_per_cm3": 10.06, "volume_Å3_per_atom": 15.98, "magnetic_order": "antiferromagnetic", "kind_of_order_is_decided_in_this_method": false, "net_moment_μB_per_formula_unit": 0.0, "formation_energy_with_spin_orbit_eV_per_atom": -0.436, "band_gap_with_spin_orbit_eV": 0.0, "states_at_fermi_level_with_spin_orbit_per_eV_per_atom": 0.36, "dimensions_of_bonding": 3, "is_polar": false, "nearest_neighbours_Å": {"Fe–Ga": 2.48, "Ga–Ga": 2.54, "Hf–Ga": 2.71}, "neighbours": {"Hf1": "7 Ga at 2.71 to 2.90 Å, 4 Fe at 3.05 Å and 4 Hf at 3.40 Å", "Hf2": "9 Ga at 2.78 to 2.95 Å, 2 Fe at 2.98 Å and 4 Hf (2 at 3.40 and 2 at 3.57 Å)", "Fe": "6 Ga (2 at 2.48, 2 at 2.60 and 2 at 2.75 Å), 2 Fe at 2.65 Å and 4 Hf (2 at 2.98 and 2 at 3.05 Å) [icosahedron]", "Ga1": "3 Hf (1 at 2.71 and 2 at 2.95 Å), 4 Fe at 2.75 Å and 8 Ga (2 at 2.75, 2 at 3.06 and 4 at 3.27 Å)", "Ga2": "4 Fe at 2.60 Å, 4 Hf (2 at 2.86 and 2 at 2.90 Å) and 4 Ga (2 at 3.02 and 2 at 3.06 Å) [distorted icosahedron]", "Ga3": "2 Fe at 2.48 Å, 6 Ga (2 at 2.58 and 4 at 3.02 to 3.28 Å) and 4 Hf (1 at 2.74, 2 at 2.84 and 1 at 2.95 Å)", "Ga4": "5 Ga at 2.54 to 2.76 Å and 5 Hf (3 at 2.78 and 2 at 2.89 Å)"}, "lowest_mixture_of_other_formulas": [{"formula": "Hf2Ga3", "space_group": "Fdd2", "share_of_atoms": 0.606, "formation_energy_eV_per_atom": -0.561, "structure_is_from": "the Materials Project"}, {"formula": "HfFe6Ga6", "space_group": "Immm", "share_of_atoms": 0.394, "formation_energy_eV_per_atom": -0.246, "structure_is_from": "the Materials Project"}], "energy_above_that_mixture_meV_per_atom": 1}, "structure": {"origin_choice": 2, "cell": {"a": 5.298, "b": 8.709, "c": 7.62}, "sites": [["Hf", "2a", 0.25, 0.25, 0.2202], ["Hf", "4e", 0.25, 0.5325, 0.6521], ["Fe", "4c", 0, 0, 0], ["Ga", "2a", 0.25, 0.25, 0.8652], ["Ga", "2b", 0.25, 0.75, 0.9341], ["Ga", "4e", 0.25, 0.5618, 0.2667], ["Ga", "4f", 0.0104, 0.25, 0.5453]], "relaxed_in": "r²SCAN", "before_relaxation": {"source": "a guess, made by putting other elements into another crystal's structure, and relaxing or resizing it with learned potentials", "space_group": "Pmmn", "origin_choice": 2, "cell": {"a": 5.299, "b": 8.681, "c": 7.632}, "sites": [["Hf", "2a", 0.25, 0.25, 0.2227], ["Hf", "4e", 0.25, 0.5318, 0.6517], ["Fe", "4c", 0, 0, 0], ["Ga", "2a", 0.25, 0.25, 0.8681], ["Ga", "2b", 0.25, 0.75, 0.934], ["Ga", "4e", 0.25, 0.5639, 0.2642], ["Ga", "4f", 0.01, 0.25, 0.5458]]}}, "notes_on_the_results": {"notes": ["The relaxed crystal is itself among the listed phases, one built by analogy with a form of Hf₃Mn₂Ga₆.", "The magnetic order is undecided, since the lowest states are too close to rank with confidence."]}, "run_times": {"relaxation_and_ground_state": ["The learned potential PET-OMat, first guess at the structure, which DFT may not use (22 atoms): 12 s on 4 vCPUs (AMD EPYC).", "r²SCAN single point, 2 runs (22 atoms): 39 s (90 k-points, light settings) and 55 s (45 k-points, spin-polarised) on 4 vCPUs (Intel Xeon).", "r²SCAN single point, 27 runs (spin-polarised): from 21 s (22 atoms, 90 k-points, light settings) to 2.3 min (44 atoms, 54 k-points, light settings) on 16 vCPUs (Intel Xeon), summing to 34 min.", "r²SCAN relaxation, 3 runs (120 k-points, spin-polarised): from 76 s (22 atoms, 5 steps) to 2.5 min (44 atoms, 4 steps) on 16 vCPUs (Intel Xeon), summing to 6.1 min.", "r²SCAN single point with band energies (44 atoms, 120 k-points, bands at 100 k-points, spin-polarised): 5.9 min on 16 vCPUs (Intel Xeon).", "r²SCAN single point with density of states (44 atoms, 30 k-points, 240-point k-mesh for the density of states, spin-polarised): 1.9 min on 16 vCPUs (Intel Xeon).", "r²SCAN+SOC single point with density of states (44 atoms, 30 k-points, 240-point k-mesh for the density of states): 15 min on 16 vCPUs (Intel Xeon).", "Together these used 17 vCPU-hours."]}}